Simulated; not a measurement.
{"formula": "ZnSnO3", "space_group": "R3c", "property": "point defect", "of": {"defect": "Al on Zn's site"}, "method": {"name": "HSE06 supercell at one k-point, with the atoms held where r²SCAN left them after a search in PBEsol, and corrected for its size", "program": "VASP 6.6.1, with our DFT code for the band gap and the permittivities, and pydefect 0.10.1 for the correction", "known_error": "Twenty donors' levels were 0.13 eV from measured ones on average, but the eight deeper than 0.1 eV were 0.3 off and the worst 1.2."}, "notes": ["Charges from +1 to −1 were calculated, in a supercell of 80 atoms whose images lie 10.5 Å apart. There, at one mean-value k-point, away from Γ, VASP relaxed eight defect structures with PBEsol, and then, with r²SCAN, the best at each charge that the defect held. A relaxation stops, often at its first step in the second functional, once it is predicted to gain under 4 meV more in the first or 8 meV in the second, and that gain is counted. One that runs out of steps may have up to 50 meV left. The size correction (after Kumagai and Oba) uses a static permittivity of 13 to 22 by axis.", "Only the nearest neighbours are listed, so longer bonds may be left out.", "The remaining notes are on the crystal's structure and ground state.", "The gap of an oxide of Zn, Cd, In or tetravalent Sn in r²SCAN is often half the real one."], "caution": "Some of these results are doubtful; see the notes after them.", "values": {"host_band_gap_eV": 3.14, "stable_charges": [1, 0], "transition_levels": [{"charges": "+1/0", "above_valence_band_eV": 3.13, "below_conduction_band_eV": 0.01, "kind": "shallow donor"}]}, "structure": {"cell": {"a": 5.27, "c": 14.02}, "sites": [["Zn", "6a", 0, 0, 0], ["Sn", "6a", 0, 0, 0.2179], ["O", "18b", 0.0358, 0.3569, 0.2876]], "relaxed_in": "r²SCAN", "starting_structure": "a calculated one from the Materials Project"}, "ground_state": {"method": "r²SCAN", "program": "our DFT code", "energy_above_hull_meV_per_atom": 32, "magnetic_order": "none"}, "notes_on_the_results": {"notes": ["VASP then ran HSE06 on two of the defect's structures and on the perfect cell, with the atoms held. Those are the states that were stable in r²SCAN or might become so, and the hybrid hasn't tested any other charge. The valence-band top is the perfect cell's highest level, moved by r²SCAN's step from its k-point to the true top, and the gap of 3.1 eV is HSE06's by our DFT code. These values leave out spin–orbit coupling, which hardly changes the ground state's gap.", "As the Fermi level rises through the gap, the defect's charge goes from +1 to 0. (+1/0) is shallow: no deeper state of its electron was found, and a hydrogen-like model with a calculated band mass of 0.23 free-electron masses binds it by roughly 0.013 eV. No negative state was found to be stable in the gap.", "Counting from the valence-band top, the study from r²SCAN's energies, in the same gap, has (+1/0) shallow, about 0.013 eV from the conduction-band bottom by a hydrogen-like model.", "At a charge of +1, it has 6 O at 1.88 to 2.04 Å, where Zn had 6 O at 1.99 to 2.33 Å, and lies 0.3 Å off the site.", "In HSE06 some of the charge is in a band at a charge of 0, so that state is left out.", "At a charge of −1 the extra electrons spread widely from each of the search's usual starting structures that settled in PBEsol, whose conduction band lies too low. So four distorted starting structures were relaxed again at a k-point where that band lies 0.81 eV higher. None gave a settled structure with those electrons localised in the gap. A DX centre isn't ruled out.", "These further numbers aren't settled. A state at a charge of 0 isn't counted, since some of the charge is in a band. If it is counted, then by HSE06's own states, at +1 and 0, (+1/0) lies 0.79 eV inside the conduction band. The energy of so spread an electron depends on the cell. At its one k-point, the perfect crystal's lowest empty level lies 1.11 eV above the conduction-band bottom, and the electron gains up to 0.15 eV by exchange with itself.", "A shallow level's depth isn't the hybrid's own, since the model takes its mass and permittivity from the study in r²SCAN. HSE06 often makes so wide a gap too narrow, by a few tenths of an eV or, in the widest, by over 2 eV, so levels may lie further from one edge or both than is given, and one just inside the true gap may be missed.", "The remaining notes are on the crystal's structure and ground state.", "Only estimates put some other structures of this formula higher, so one may still be lower. They rest partly on a stored DFT result in VASP's r²SCAN+rVV10, shifted by a fit to the scale of our DFT code's r²SCAN, and partly on a structure that a learned potential relaxed, and DFT didn't."]}, "run_times": {"this_property": ["Our DFT code, r²SCAN single point (10 atoms, 108 k-points): 4 s on 4 vCPUs (AMD EPYC).", "Our DFT code, HSE06 single point (10 atoms, 108 k-points): 14 s on 16 vCPUs (Intel Xeon).", "Our DFT code, r²SCAN single point with band energies (10 atoms, 196 k-points, bands at 4 k-points): 5 s on 4 vCPUs (AMD EPYC).", "Our DFT code, r²SCAN DFPT Γ-point phonons, permittivity and Born charges with their ground state (10 atoms, 5×5×5 k-mesh, further k-points of its own for the field's response): 28 s on 16 vCPUs (AMD EPYC).", "pydefect, finite-size charge corrections, 11 runs: 2 s each on 4 vCPUs, summing to 22 s.", "Its runs, timed or not, include those on the perfect crystal, and the semilocal search for the defect's structures."]}}